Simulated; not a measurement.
{"formula": "LiScIrSb", "space_group": "F-43m", "property": "band gap", "method": {"name": "HSE06, without phonons or spin–orbit coupling, but for the values that name the coupling", "program": "dft", "known_error": "In our tests on nine compounds of Pd, Pt or Ir without moments, none an oxide, fluoride or chloride, HSE06 missed the measured gap by 0.3 eV on average, either way."}, "notes": ["In our tests on eight semiconductors of Ru or Ir, HSE06's gaps were 0.3 eV wider than measured on average, and r²SCAN's were the nearer in six.", "HSE06's band edges were sought on its k-mesh, at points where the ground state's bands lie at or near their edges, and where its own levels pointed to a narrower gap. So a place that symmetry doesn't fix is usually taken from those bands, and is only rough.", "The change that spin–orbit coupling makes to the gap is from HSE06 made self-consistent with it.", "Coordinates of k are in the reciprocal axes of the conventional cell."], "values": {"band_gap_eV": 1.39, "gap_type": "indirect", "valence_top_at": "near k = (0.23, 0.23, 0)", "conduction_bottom_at": "Γ", "least_direct_gap_eV": 1.54, "least_direct_gap_at": "Γ", "band_gap_with_spin_orbit_eV": 1.39, "gap_type_with_spin_orbit": "indirect, but nearly direct", "least_direct_gap_with_spin_orbit_eV": 1.42}, "structure": {"cell": {"a": 6.415}, "sites": [["Li", "4a", 0, 0, 0], ["Sc", "4c", 0.25, 0.25, 0.25], ["Ir", "4b", 0.5, 0.5, 0.5], ["Sb", "4d", 0.75, 0.75, 0.75]], "relaxed_in": "r²SCAN", "starting_structure": "a calculated one from the Open Quantum Materials Database"}, "ground_state": {"method": "r²SCAN", "program": "dft", "energy_above_hull_meV_per_atom": 37, "band_gap_eV": 1.11, "band_gap_with_spin_orbit_eV": 1.11, "magnetic_order": "none"}, "run_times": {"this_property": ["HSE06 single point with band energies, 2 runs (4 atoms, bands at 1 k-point): 6 s (4×4×4 k-mesh) and 13 s (6×6×6 k-mesh) on 16 vCPUs (Intel Xeon).", "HSE06+SOC single point with band energies (4 atoms, 4×4×4 k-mesh, bands at 1 k-point): 36 s on 16 vCPUs (Intel Xeon).", "Together these used 15 vCPU-minutes."]}}